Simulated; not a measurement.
{"series": "K in the voids of amorphous equal alloys of Ru", "what_changes": "the other metal", "about": "These values are gathered from the members' own records, and the series may have further members that aren't given here. A pair of members is compared in the methods that have both. The methods disagree on it if two put it in opposite orders, each by more than any stated margin, and it's otherwise too close to tell if one is within that margin. Signs are counted likewise. A percentage is null where the mean size is within the margin. Agreement between methods doesn't show that they're right.", "quantities": [{"quantity": "the mean solution energy of an extra atom that was put into a void, against its element, in eV", "methods_and_checks": ["Plane-wave PAW DFT, on paths that a learned potential proposed, in cells of 100 to 120 atoms that learned potentials quenched. The other methods are single points on them, and PBEsol's and RPBE's are scaled to their own volumes. This missed its check. In 16 scored cases in glasses of metals alone, the main method's mean barrier was on average 48% from the measured activation energy of diffusion (Hahn et al., 1987; Dörner and Mehrer, 1991; Sharma et al., 1994; Faupel et al., 2003; Rigoni et al., 2024), and too low in all, where our mark was 20%. So these single hops' barriers and rates shouldn't be taken for those of long-range diffusion. Changes between guests in one glass were off by a mean of 0.18 eV, or 65% of their measured size, and 8 of the 8 over 0.3 eV had the right sign. Ag's mean barrier in CuZr was 32% over a doubtful measurement that we had set aside beforehand. No solution energy was checked. Sites differ, so in nitrides and carbides a case's mean solution energy has a standard error of about 0.24 eV (34% of its typical size), and its mean barrier one of 0.23 eV (18%). In other hosts those are 0.16 eV (26%) and 0.18 eV (16%)."], "members": [{"member": "amorphous Ru₅₀Ti₅₀", "note": "5 of 6 places gave a value. In 1 of 6 places it took a host atom's site. Its record has doubts on 1 of 6 places.", "r²SCAN": 4.19, "PBEsol": 4.1, "RPBE": 4.27}, {"member": "amorphous Ru₅₀Zr₅₀", "note": "In 3 of 6 places it took a host atom's site.", "r²SCAN": 3.86, "PBEsol": 3.74, "RPBE": 3.96}, {"member": "amorphous Ru₅₀Ta₅₀", "note": "In 3 of 6 places it took a host atom's site.", "r²SCAN": 5.43, "PBEsol": 5.34, "RPBE": 5.54}], "agreement": {"margin": 0.05, "all methods": {"on_each_member's_sign": {"agree": 3, "disagree": 0}, "on_each_pair's_order": {"agree": 3, "disagree": 0}}, "PBEsol against r²SCAN": {"on_each_member's_sign": {"agree": 3, "disagree": 0}, "on_each_pair's_order": {"agree": 3, "disagree": 0}, "mean_difference": -0.1, "mean_absolute_difference_as_percent_of_the_mean_size": 2.2, "mean_absolute_difference_in_changes_between_members_as_percent_of_their_mean_size": 1.9}, "RPBE against r²SCAN": {"on_each_member's_sign": {"agree": 3, "disagree": 0}, "on_each_pair's_order": {"agree": 3, "disagree": 0}, "mean_difference": 0.0967, "mean_absolute_difference_as_percent_of_the_mean_size": 2.2, "mean_absolute_difference_in_changes_between_members_as_percent_of_their_mean_size": 1.9}}}, {"quantity": "the mean barrier of the lowest single hop that was found from where it came to rest, in eV", "methods_and_checks": ["Plane-wave PAW DFT, on paths that a learned potential proposed, in cells of 100 to 120 atoms that learned potentials quenched. The other methods are single points on them, and PBEsol's and RPBE's are scaled to their own volumes. This missed its check. In 16 scored cases in glasses of metals alone, the main method's mean barrier was on average 48% from the measured activation energy of diffusion (Hahn et al., 1987; Dörner and Mehrer, 1991; Sharma et al., 1994; Faupel et al., 2003; Rigoni et al., 2024), and too low in all, where our mark was 20%. So these single hops' barriers and rates shouldn't be taken for those of long-range diffusion. Changes between guests in one glass were off by a mean of 0.18 eV, or 65% of their measured size, and 8 of the 8 over 0.3 eV had the right sign. Ag's mean barrier in CuZr was 32% over a doubtful measurement that we had set aside beforehand. No solution energy was checked. Sites differ, so in nitrides and carbides a case's mean solution energy has a standard error of about 0.24 eV (34% of its typical size), and its mean barrier one of 0.23 eV (18%). In other hosts those are 0.16 eV (26%) and 0.18 eV (16%)."], "members": [{"member": "amorphous Ru₅₀Ti₅₀", "note": "5 of 6 places gave a value. In 1 of 6 places it took a host atom's site. Its record has doubts on 1 of 6 places.", "r²SCAN": 1.04, "PBEsol": 1.04, "RPBE": 0.94}, {"member": "amorphous Ru₅₀Zr₅₀", "note": "In 3 of 6 places it took a host atom's site.", "r²SCAN": 1.11, "PBEsol": 1.17, "RPBE": 1.07}, {"member": "amorphous Ru₅₀Ta₅₀", "note": "In 3 of 6 places it took a host atom's site.", "r²SCAN": 1.28, "PBEsol": 1.26, "RPBE": 1.27}], "agreement": {"margin": 0.05, "all methods": {"on_each_member's_sign": {"agree": 3, "disagree": 0}, "on_each_pair's_order": {"agree": 3, "disagree": 0}}, "PBEsol against r²SCAN": {"on_each_member's_sign": {"agree": 3, "disagree": 0}, "on_each_pair's_order": {"agree": 3, "disagree": 0}, "mean_difference": 0.0133, "mean_absolute_difference_as_percent_of_the_mean_size": 2.3, "mean_absolute_difference_in_changes_between_members_as_percent_of_their_mean_size": 33.3}, "RPBE against r²SCAN": {"on_each_member's_sign": {"agree": 3, "disagree": 0}, "on_each_pair's_order": {"agree": 3, "disagree": 0}, "mean_difference": -0.05, "mean_absolute_difference_as_percent_of_the_mean_size": 4.4, "mean_absolute_difference_in_changes_between_members_as_percent_of_their_mean_size": 37.5}}}, {"quantity": "the mean energy at that hop's top, against the guest's element, in eV", "methods_and_checks": ["Plane-wave PAW DFT, on paths that a learned potential proposed, in cells of 100 to 120 atoms that learned potentials quenched. The other methods are single points on them, and PBEsol's and RPBE's are scaled to their own volumes. This missed its check. In 16 scored cases in glasses of metals alone, the main method's mean barrier was on average 48% from the measured activation energy of diffusion (Hahn et al., 1987; Dörner and Mehrer, 1991; Sharma et al., 1994; Faupel et al., 2003; Rigoni et al., 2024), and too low in all, where our mark was 20%. So these single hops' barriers and rates shouldn't be taken for those of long-range diffusion. Changes between guests in one glass were off by a mean of 0.18 eV, or 65% of their measured size, and 8 of the 8 over 0.3 eV had the right sign. Ag's mean barrier in CuZr was 32% over a doubtful measurement that we had set aside beforehand. No solution energy was checked. Sites differ, so in nitrides and carbides a case's mean solution energy has a standard error of about 0.24 eV (34% of its typical size), and its mean barrier one of 0.23 eV (18%). In other hosts those are 0.16 eV (26%) and 0.18 eV (16%)."], "members": [{"member": "amorphous Ru₅₀Ti₅₀", "note": "5 of 6 places gave a value. In 1 of 6 places it took a host atom's site. Its record has doubts on 1 of 6 places.", "r²SCAN": 5.23, "PBEsol": 5.14, "RPBE": 5.21}, {"member": "amorphous Ru₅₀Zr₅₀", "note": "In 3 of 6 places it took a host atom's site.", "r²SCAN": 4.97, "PBEsol": 4.9, "RPBE": 5.02}, {"member": "amorphous Ru₅₀Ta₅₀", "note": "In 3 of 6 places it took a host atom's site.", "r²SCAN": 6.72, "PBEsol": 6.61, "RPBE": 6.82}], "agreement": {"margin": 0.05, "all methods": {"on_each_member's_sign": {"agree": 3, "disagree": 0}, "on_each_pair's_order": {"agree": 3, "disagree": 0}}, "PBEsol against r²SCAN": {"on_each_member's_sign": {"agree": 3, "disagree": 0}, "on_each_pair's_order": {"agree": 3, "disagree": 0}, "mean_difference": -0.09, "mean_absolute_difference_as_percent_of_the_mean_size": 1.6, "mean_absolute_difference_in_changes_between_members_as_percent_of_their_mean_size": 2.3}, "RPBE against r²SCAN": {"on_each_member's_sign": {"agree": 3, "disagree": 0}, "on_each_pair's_order": {"agree": 3, "disagree": 0}, "mean_difference": 0.0433, "mean_absolute_difference_as_percent_of_the_mean_size": 1.0, "mean_absolute_difference_in_changes_between_members_as_percent_of_their_mean_size": 6.9}}}]}